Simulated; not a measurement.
{"formula": "NbV2Ga2", "space_group": "C2/m", "property": "relaxed structure and formation energy", "method": {"name": "r²SCAN", "program": "dft", "known_error": "On alloys and other crystals with few anions or none in our tests, it missed measured formation enthalpies by 0.05 eV per atom and volumes by 1.5% on average. Its competing phases and elements may have used any of our builds. Put on one zero, their energies agreed within 0.13 meV per atom in nine of ten, but about one magnetic run in fifty ended in another state."}, "notes": ["A learned potential took the relaxation's first steps, and DFT finished it. No distortion of lower symmetry was looked for, except any that an order of spins or orbitals brings, so the crystal may be unstable against one.", "The hull is built from a list of measured and predicted phases of these elements, in the same method. Most of those were relaxed by a learned potential and then loosely by DFT, which in a few left the potential's cell as it was.", "In our tests the cohesive energies of 22 transition metals missed by 0.4 eV per atom on average, and a compound carries its elements' errors in proportion.", "The states at the Fermi level are averaged over about 0.1 eV.", "The formation energy is relative to bcc Nb, bcc V and α-Ga.", "Our list of phases has no other structure of this formula, so none was compared."], "structure": {"cell": {"a": 9.005, "b": 3.407, "c": 6.578, "beta": 132.53}, "sites": [["Nb", "2a", 0, 0, 0], ["V", "4i", 0.4001, 0, 0.6159], ["Ga", "4i", 0.1846, 0, 0.7708]], "relaxed_in": "r²SCAN", "before_relaxation": {"source": "a calculated one from the Alexandria database", "space_group": "C2/m", "cell": {"a": 9.1, "b": 3.404, "c": 6.632, "beta": 132.33}, "sites": [["Nb", "2a", 0, 0, 0], ["V", "4i", 0.3981, 0, 0.6149], ["Ga", "4i", 0.1846, 0, 0.7722]]}}, "values": {"formation_energy_eV_per_atom": -0.244, "energy_above_hull_meV_per_atom": 100, "cohesive_energy_eV_per_atom": 4.53, "band_gap_eV": 0.0, "states_at_fermi_level_per_eV_per_atom": 0.48, "unenhanced_sommerfeld_coefficient_mJ_per_K2_per_mol_of_atoms": 1.14, "density_g_per_cm3": 7.46, "volume_Å3_per_atom": 14.88, "magnetic_order": "none", "dimensions_of_bonding": 3, "is_polar": false, "nearest_neighbours_Å": {"V–Ga": 2.64, "V–V": 2.64, "Nb–V": 2.65}, "neighbours": {"Nb": "6 V (4 at 2.65 and 2 at 3.11 Å), 6 Ga (4 at 2.73 and 2 at 2.90 Å) and 2 Nb at 3.41 Å", "V": "3 V (2 at 2.64 and 1 at 3.05 Å), 6 Ga (5 at 2.64 to 2.73 and 1 at 3.14 Å) and 3 Nb (2 at 2.65 and 1 at 3.11 Å)", "Ga": "6 V (5 at 2.64 to 2.73 and 1 at 3.14 Å), 3 Nb (2 at 2.73 and 1 at 2.90 Å) and 3 Ga (1 at 2.78 and 2 at 2.93 Å)"}, "lowest_mixture_of_other_formulas": [{"formula": "VGa", "space_group": "P4/mmm", "share_of_atoms": 0.4, "formation_energy_eV_per_atom": -0.301, "structure_is_by_analogy": true}, {"formula": "Nb3Ga2", "space_group": "P4/mbm", "share_of_atoms": 0.333, "formation_energy_eV_per_atom": -0.449, "structure_is_from": "the Materials Project"}, {"formula": "V3Ga", "space_group": "Fm-3m", "share_of_atoms": 0.267, "formation_energy_eV_per_atom": -0.278, "structure_is_from": "our own calculations"}], "energy_above_that_mixture_meV_per_atom": 100}, "notes_on_the_results": {"notes": ["No lower state came from starting with parallel or opposed spins."]}, "run_times": {"relaxation_and_ground_state": ["The learned potential PET-OMat, first guess at the structure, which DFT may not use (5 atoms): 13 s on 4 vCPUs (AMD EPYC).", "r²SCAN single point, 7 runs (5 atoms): from 16 s (648 k-points, light settings) to 53 s (648 k-points, spin-polarised, light settings) on 4 vCPUs (Intel Xeon), summing to 3.5 min.", "r²SCAN single point, 4 runs (10 atoms, 324 k-points, spin-polarised, light settings): 6 to 12 s each on 16 vCPUs (AMD EPYC), summing to 36 s.", "r²SCAN relaxation, 2 runs (5 atoms): 8 s (540 k-points, 7 steps) and 10 s (1,296 k-points, 4 steps) on 16 vCPUs (AMD EPYC).", "r²SCAN single point with band energies (5 atoms, 648 k-points, bands at 792 k-points): 11 s on 16 vCPUs (Intel Xeon).", "Together these used 32 vCPU-minutes."]}}